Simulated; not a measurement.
{"formula": "BaPb3Cl8", "space_group": "I4/mmm", "property": "refractive index and optical absorption", "method": {"name": "r²SCAN+rVV10 by independent particles, moved to HSE06's gap, without excitons, local fields, phonons or spin–orbit coupling", "program": "dft", "known_error": "In our tests on 54 crystals with direct gaps over 1.2 eV, it missed the refractive index measured below the gap by 3% on average, while Abbe numbers were about a quarter too high, and absorption near the edge was often only half the measured."}, "notes": ["If p, d or f levels of Pb form a band edge, spin–orbit coupling mixes them, which can brighten a weak or forbidden transition, though not one that parity forbids, and can shrink the spread between polarisations.", "The onsets share the error of HSE06's gap. In our tests on ten halides of Tl or Pb, HSE06 without spin–orbit coupling missed the measured gap by 0.3 eV on average, either way.", "In our tests on five halides of Tl or Pb, HSE06's gap with the coupling was 0.4 to 1.0 eV narrower than the measured one.", "Coordinates of k are in the reciprocal axes of the conventional cell.", "The remaining notes are on the crystal's structure and ground state.", "Without spin–orbit coupling, the gap in r²SCAN+rVV10 of a halide of Tl or Pb is typically about 10% too narrow.", "With spin–orbit coupling a gap in r²SCAN+rVV10 is usually too narrow, so it needn't be nearer the real one than the gap without."], "caution": "Some of these results are doubtful; see the notes after them.", "structure": {"cell": {"a": 7.043, "c": 14.073}, "sites": [["Ba", "2a", 0, 0, 0], ["Pb", "2b", 0, 0, 0.5], ["Pb", "4d", 0, 0.5, 0.25], ["Cl", "16m", 0.2443, 0.2443, 0.3723]], "relaxed_in": "r²SCAN+rVV10", "starting_structure": "a calculated one, made by putting other elements into a structure from the Materials Project or the Crystallography Open Database and relaxing it with the learned potential PET-OMat"}, "values": {"refractive_index_at_long_wavelengths": 1.99, "electronic_permittivity": 3.95, "refractive_index_at_589_nm": 2.04, "birefringence_at_long_wavelengths": 0.001, "birefringence_at_589_nm": 0.001, "abbe_number": 25, "onset_of_direct_absorption_at_1_per_μm_eV": 5.0, "onset_above_band_gap_eV": 0.71, "onset_of_direct_absorption_at_10_per_μm_eV": 5.28, "direct_absorption_at_589_nm_per_μm": 0, "efficiency_of_an_ideal_solar_cell_0.5_μm_thick_by_direct_absorption_percent": 0.0}, "ground_state": {"method": "r²SCAN+rVV10", "program": "dft", "energy_above_hull_meV_per_atom": 35, "magnetic_order": "none"}, "notes_on_the_results": {"notes": ["Every transition is moved up by 0.73 eV, which makes the least direct gap 4.74 eV, as in HSE06. The band gap in HSE06 is 4.29 eV, and without phonons nothing is absorbed between the two.", "The transition across r²SCAN+rVV10's least direct gap, at the zone-boundary point k = (0, 0, 1), is forbidden or nearly so: its Kane energy 2|p|²/m is under 0.01 eV. The first transition at that point whose mean Kane energy is 1 eV or more lies 0.26 eV higher.", "Some polarisation reaches 1 per μm at 4.98 eV, and at 5.18 eV all of them do, a spread of 0.20 eV. By axis, it is first reached at 4.98 eV across c and 5.18 eV along c.", "Up to 12 eV, the mean ε₂, smoothed by 0.1 eV, has peaks of 10 at 6.6 eV, 2.9 at 10.0 eV and 3.5 at 11.5 eV.", "Spin–orbit coupling, which is left out, narrows the least direct gap by 0.45 eV, and may move the onsets by as much."]}, "run_times": {"this_property": ["HSE06 single point with band energies (12 atoms, 16 k-points, bands at 2 k-points): 14 s on 16 vCPUs (Intel Xeon).", "r²SCAN+rVV10 single point with independent-particle optics (12 atoms, 75 k-points, 121 bands, k·p interpolation between the k-points): 52 s on 4 vCPUs (Intel Xeon).", "r²SCAN+rVV10 single point with independent-particle optics (12 atoms, 75 k-points, 1 k-point for the optics, 36 empty bands): 37 s on 4 vCPUs (Intel Xeon).", "Together these used 9.7 vCPU-minutes."]}}